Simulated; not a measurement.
{"film": "hydrogenated amorphous silicon carbonitride (SiCN:H) with 39% H", "guest": "Ti", "charge": "0", "method": "Plane-wave PAW DFT in our DFT code, at Γ, in fixed periodic cells with one added atom of the guest. Many starts were proposed by a learned potential, and r²SCAN found every structure here, with a cutoff of 330 eV, coarse grids and a held total spin. Energies are single points at those structures, with a free spin and the program's search for lower electronic states, in r²SCAN, r²SCAN+rVV10 and PBEsol at 570 eV, and in HSE06 and DD-PBE0 at 510 eV. (The cutoffs are smooth, and the program's warnings quote their upper ends, 10% higher.) Another method may prefer another site, spin or path than r²SCAN's. DD-PBE0 is PBE0 with 1/ε∞ of exact exchange, here 0.3. A full shell with a wide gap was tested for a magnetic state only in r²SCAN. There is no spin–orbit coupling, and no thermal or zero-point term. A cell's highest filled and lowest empty Kohn–Sham levels are given where they lie at the guest, shifted for its images, which can put them outside the gap.", "cells": "The film is modelled by 5 periodic cells, with no surface, which were chosen from 12 for a low energy and a wide gap. Each was built from chosen groups, with no dangling bond, by Wooten, Winer and Weaire's bond switching on our own rough springs, at a chosen 1.9 g/cm³, so its chemistry is assumed, and a deposited film has more defects. The learned potential PET-MAD-S 1.6 then relaxed each, with or without a brief anneal, and kept whichever of 50 or more local disturbances lowered it, and r²SCAN+rVV10 relaxed it to zero stress. This record uses 4 of them.", "check_against_measurements": "This film and charge haven't been checked. In the method's main check, which it missed, singly charged ions' barriers in SiO₂ and As₂Se₃ were about a quarter too low. Six looser comparisons were from 56% too low to 31% too high, and four disputed or doubtful measurements were missed by factors of 2 to 9.", "known_errors": "Cells' barriers scatter by a median 21% of their mean. A missed chain leaves a barrier too high, and a missed site too low. Searched twice as hard from another seed, 11 barriers under 2.8 eV moved by a mean of 7% (37% at worst). Higher ones are usually too high: 11 moved by a mean of 12% (39% at worst), mostly downwards. The RPA, at r²SCAN's structures, differed from 113 full shells' barriers by a mean of 4%, and VASP's r²SCAN from 14 barriers by 1%. In cells four times as large, 9 barriers at charge +1 moved by a mean of 1.4%, and 3 other saddles weren't found again. Real films have rarer and deeper traps, and other defects, than a few small cells do.", "film_alone": {"atoms_in_a_cell": {"Si": 36, "N": 22, "C": 28, "H": 54}, "density_g_per_cm3": 1.89, "r²SCAN_permittivity_at_Γ_as_a_median_of_three_cells": {"static": 4.92, "optical": 3.31}, "gap_at_Γ_eV": {"r²SCAN": 4.04, "r²SCAN+rVV10": 3.95, "PBEsol": 3.52, "HSE06": 4.76, "DD-PBE0": 5.89}}, "definitions": "A cell's barrier is the highest top on the lowest chain of hops found that takes the guest from its lowest site to a site at least 10 Å away, and counts from the lowest site. The search, in r²SCAN, pulled the guest from the low sites in many directions, ran elastic bands between some of them, converged the saddles that mattered, and relaxed to both sides of each. The other methods were run only at the first site and r²SCAN's one or two highest tops, so they can miss their own highest. It's that atom's own barrier, with no field and no other defect. The charge is the whole cell's, and the barrier has no correction for its images. The film's strain energy is that of its atoms as they stand, with the guest taken away, over the untouched film. Its lasting change compares the last site with the first, each emptied and relaxed. Two of the film's atoms count as bonded up to 0.33 Å over their covalent radii's sum, unless both are Si, Ge, B or P and they share two or more N, O or C neighbours. A bond is listed as broken or made only if their distance also changes by over 0.5 Å, and a metal's contacts with metals, Si or Ge aren't listed.", "this_charge's_mean_energy_over_the_stablest_at_mid-gap_eV": {"r²SCAN": 0.0, "HSE06": 0.28}, "mean_barrier_eV": {"r²SCAN": 3.72, "r²SCAN+rVV10": 3.74, "PBEsol": 3.46, "HSE06": 3.69, "DD-PBE0": 3.76}, "methods_spread_percent_of_r²SCAN's": 8, "methods_agree_on_the_cells'_order": false, "rates": {"about": "log₁₀ of the rate a second of such a move, from each method's mean barrier, with an assumed prefactor of 10¹³ a second, no field, and the film and the charge unchanged. An error of 0.2 eV is 1.5 powers of ten at 400 °C.", "100 °C": {"r²SCAN": -37.2, "r²SCAN+rVV10": -37.5, "PBEsol": -33.7, "HSE06": -36.8, "DD-PBE0": -37.8, "r²SCAN's_slowest_and_fastest_cells": [-54.7, -24.5]}, "400 °C": {"r²SCAN": -14.9, "r²SCAN+rVV10": -15.0, "PBEsol": -12.9, "HSE06": -14.6, "DD-PBE0": -15.2, "r²SCAN's_slowest_and_fastest_cells": [-24.5, -7.8]}}, "by_cell": {"cell 1": {"search": "7 paths that a learned potential proposed, 404 pulls (183 of them drawing together atoms of the film that had lost a bond) and 24 bands met 319 sites and 58 converged saddles, in 32,376 force calls, of which the last 4,520 gained little or nothing.", "barrier_eV": {"r²SCAN": 3.57, "r²SCAN+rVV10": 3.59, "PBEsol": 3.49, "HSE06": 3.36, "DD-PBE0": 3.32}, "r²SCAN": {"lowest_site": {"film's_bonds_changed": {"broken": {"Si–C": 1, "N–H": 1}}, "neighbours_Å": "H 1.73, C 2.09, N 2.11, N 2.35, N 2.37, Si 2.48, N 2.73", "guest's_Bader_charge_e": 1.75, "cell's_moment_μB": 0, "highest_filled_level": {"over_the_film's_valence_edge_eV": 0.9, "share_on_the_guest": 0.32}, "lowest_empty_level": {"over_the_film's_valence_edge_eV": 2.8, "share_on_the_guest": 0.72}, "film's_strain_energy_eV": 8.1, "atoms_within_3.6_Å_of_the_guest_xyz": "H -1.05 1.35 0.24; C -0.04 -1.48 -1.48; N 1.98 0.54 0.49; N -2.19 -0.77 0.38; N 1.04 1.25 -1.73; Si -2.19 0.14 -1.16; H 0.86 -2.11 -1.38; Si 0.44 -0.09 -2.66; H 0.97 -2.26 1.17; N 1.05 -1.60 1.95; H -2.20 -1.77 0.22; H -0.80 0.12 2.78; H 0.49 2.05 -2.02; Si 2.42 -0.48 1.76; Si 2.42 1.67 -0.74; H -1.05 2.34 2.40; Si -3.02 -0.34 1.86"}, "highest_top": {"distance_from_the_lowest_site_Å": 6.0, "film's_bonds_changed_since_then": {"broken": {"Si–N": 1}, "made": {"Si–C": 1, "N–H": 1}}, "neighbours_Å": "N 1.87, H 1.98, N 2.12, Si 2.47, N 2.82", "guest's_Bader_charge_e": 1.24, "cell's_moment_μB": 0.0, "guest's_Hirshfeld_moment_μB": 0.07, "highest_filled_level": {"over_the_film's_valence_edge_eV": 2.41, "share_on_the_guest": 0.53}, "lowest_empty_level": {"over_the_film's_valence_edge_eV": 3.62, "share_on_the_guest": 0.49}, "film's_strain_energy_eV": 4.41, "atoms_within_3.6_Å_of_the_guest_xyz": "N -0.45 -1.64 0.78; H -0.59 1.76 0.71; N 0.89 0.63 -1.82; Si 1.91 -0.60 1.44; Si 1.93 -0.87 -1.56; H -2.27 1.18 -0.87; H 1.48 1.46 -1.78; C -0.36 2.14 1.74; N 0.66 -2.15 -1.71; Si 0.18 -2.90 -0.23; H -1.23 1.79 2.30; C 3.06 -1.01 -0.08; Si -0.99 -2.16 2.31; Si -0.09 0.58 -3.31; H -0.13 -0.12 3.40; N -1.13 -0.81 -3.14; C -3.01 0.87 -1.63; N 2.22 0.61 2.70"}, "hops": [{"top_eV": 2.43, "top_is": "the highest point of a pull or a band, as no saddle converged", "neighbours_at_the_top_Å": "H 1.80, N 1.99, H 2.13, H 2.22, N 2.26", "next_site_eV": 0.08, "neighbours_there_Å": "H 1.75, N 1.76, N 2.17, C 2.21, N 2.42", "guest_moves_Å": 5.4, "film's_largest_move_Å": 2.9, "lesser_sites_passed": 9}, {"top_eV": 3.57, "neighbours_at_the_top_Å": "N 1.87, H 1.98, N 2.12, Si 2.47, N 2.82", "next_site_eV": 1.72, "neighbours_there_Å": "H 1.74, N 1.96, C 2.12, N 2.18, Si 2.45", "guest_moves_Å": 0.8, "film's_largest_move_Å": 3.3, "lesser_sites_passed": 6}, {"top_eV": 3.11, "neighbours_at_the_top_Å": "H 1.78, H 1.96, C 1.97, H 1.97, N 2.71", "next_site_eV": 1.49, "neighbours_there_Å": "H 1.71, H 1.73, C 2.06, N 2.16, C 2.28", "guest_moves_Å": 3.6, "film's_largest_move_Å": 2.8, "lesser_sites_passed": 2}, {"top_eV": 3.0, "top_is": "the highest point of a pull or a band, as no saddle converged", "neighbours_at_the_top_Å": "H 1.77, H 1.85, N 2.00, C 2.15, H 2.18, Si 2.47", "next_site_eV": 0.84, "neighbours_there_Å": "H 1.74, N 1.83, C 2.10, C 2.13, H 2.25", "guest_moves_Å": 0.8, "film's_largest_move_Å": 3.4, "lesser_sites_passed": 2}, {"top_eV": 2.87, "neighbours_at_the_top_Å": "H 1.70, H 1.90, C 2.20, N 2.62", "next_site_eV": 1.78, "neighbours_there_Å": "H 1.68, H 1.71, C 2.13, C 2.22, N 2.57, N 2.63", "guest_moves_Å": 3.0, "film's_largest_move_Å": 2.7, "lesser_sites_passed": 1}, {"top_eV": 3.23, "top_is": "the highest point of a pull or a band, as no saddle converged", "neighbours_at_the_top_Å": "H 1.70, H 1.71, C 2.13, N 2.27, H 2.33, N 2.79", "next_site_eV": 2.09, "neighbours_there_Å": "H 1.76, H 2.05, H 2.08, C 2.13, H 2.49, N 2.71, N 2.77, Si 2.87", "guest_moves_Å": 1.0, "film's_largest_move_Å": 2.8}], "film's_bonds_changed_at_the_end": {"broken": {"C–H": 2}, "made": {"Si–C": 1, "N–H": 1, "C–H": 1}}, "lasting_change_in_the_film_eV": -2.71}}, "cell 2": {"search": "6 paths that a learned potential proposed, 672 pulls (301 of them drawing together atoms of the film that had lost a bond) and 24 bands met 413 sites and 51 converged saddles, in 38,675 force calls, of which the last 14,658 gained little or nothing.", "barrier_eV": {"r²SCAN": 5.01, "r²SCAN+rVV10": 5.01, "PBEsol": 4.28, "HSE06": 4.9, "DD-PBE0": 5.04}, "r²SCAN": {"lowest_site": {"film's_bonds_changed": {"broken": {"Si–N": 2, "N–H": 2, "C–H": 2}, "made": {"Si–H": 2, "N–H": 1, "C–H": 1}}, "neighbours_Å": "N 1.89, N 1.90, N 1.95, C 2.16, N 2.38", "guest's_Bader_charge_e": 2.08, "cell's_moment_μB": 0, "lowest_empty_level": {"over_the_film's_valence_edge_eV": 3.04, "share_on_the_guest": 0.7}, "film's_strain_energy_eV": 10.64, "atoms_within_3.6_Å_of_the_guest_xyz": "N 0.01 0.16 -1.89; N 0.18 1.84 0.44; N 1.84 -0.42 0.47; C -0.67 -1.65 1.21; N -2.33 0.44 -0.16; H 2.06 -1.41 0.42; H 0.03 -2.49 1.09; H -2.76 -0.47 -0.04; H -1.68 -2.03 1.03; Si 0.28 1.91 2.13; Si 1.42 -0.57 -2.54; Si -0.21 1.78 -2.39; H -1.69 -2.09 -1.43; Si -0.67 -0.91 2.90; C -1.23 0.90 2.72; H 1.64 -1.89 -1.89; Si -2.61 1.30 1.43; Si 0.92 3.20 -0.30; Si 2.96 0.40 1.51; N 1.90 1.35 2.53; N -1.68 2.43 -1.78; N 1.11 2.80 -1.94"}, "highest_top": {"distance_from_the_lowest_site_Å": 2.1, "film's_bonds_changed_since_then": {"broken": {"Si–N": 1, "Si–H": 2, "Si–C": 1, "N–H": 2, "C–H": 1}, "made": {"Si–N": 3, "N–H": 2, "C–H": 3}}, "neighbours_Å": "N 1.86, N 2.13, H 2.18, H 2.42, Si 2.47, Si 2.65, C 2.70", "guest's_Bader_charge_e": 1.49, "cell's_moment_μB": 0.0, "guest's_Hirshfeld_moment_μB": 0.1, "highest_filled_level": {"over_the_film's_valence_edge_eV": 2.19, "share_on_the_guest": 0.45}, "lowest_empty_level": {"over_the_film's_valence_edge_eV": 3.42, "share_on_the_guest": 0.47}, "film's_strain_energy_eV": 6.42, "atoms_within_3.6_Å_of_the_guest_xyz": "N 0.93 1.17 -1.10; N -1.01 1.24 1.40; H -0.04 1.67 1.40; H 0.15 -2.42 0.15; Si -1.58 -1.05 -1.57; H 0.99 -0.95 2.14; C -0.16 -2.37 -0.90; H 1.79 0.92 -1.58; Si 2.44 0.61 0.84; C -1.96 1.01 -1.57; Si -1.82 2.16 0.03; H 0.74 -2.45 -1.51; H -0.66 -1.33 2.72; Si 0.64 2.92 -1.06; N 1.66 2.12 1.81; H -2.75 -1.59 -0.82; C 0.40 -1.35 2.98; N -0.76 3.39 -0.34; H -0.77 -3.26 -1.06"}, "hops": [{"top_eV": 2.37, "neighbours_at_the_top_Å": "H 1.73, H 1.79, N 2.00, N 2.04, C 2.12, N 2.29, C 2.74", "next_site_eV": 0.4, "neighbours_there_Å": "H 1.75, N 1.93, N 2.01, N 2.06, C 2.13, N 2.62, C 2.88", "guest_moves_Å": 0.5, "film's_largest_move_Å": 3.5, "lesser_sites_passed": 1}, {"top_eV": 2.34, "neighbours_at_the_top_Å": "N 1.88, N 2.02, H 2.12, N 2.21, N 2.52, C 2.58, Si 2.70", "next_site_eV": 0.82, "neighbours_there_Å": "H 1.77, N 1.91, N 1.97, N 2.09, C 2.14, N 2.63", "guest_moves_Å": 0.1, "film's_largest_move_Å": 2.8, "lesser_sites_passed": 7}, {"top_eV": 4.42, "neighbours_at_the_top_Å": "H 1.69, H 1.79, C 2.06, N 2.17, N 2.19, N 2.42", "next_site_eV": 1.56, "neighbours_there_Å": "H 1.75, N 1.93, C 2.09, C 2.12, N 2.16", "guest_moves_Å": 1.3, "film's_largest_move_Å": 4.2, "lesser_sites_passed": 1}, {"top_eV": 5.01, "neighbours_at_the_top_Å": "N 1.86, N 2.13, H 2.18, H 2.42, Si 2.47, Si 2.65, C 2.70", "next_site_eV": 1.75, "neighbours_there_Å": "N 2.07, N 2.07, C 2.11, N 2.20, N 2.30, Si 2.51", "guest_moves_Å": 4.3, "film's_largest_move_Å": 4.2, "lesser_sites_passed": 6}, {"top_eV": 4.55, "neighbours_at_the_top_Å": "H 1.68, C 2.07, N 2.10, N 2.21, C 2.23, N 2.58, C 2.96", "next_site_eV": 2.42, "neighbours_there_Å": "H 1.82, N 1.94, C 2.03, H 2.09, N 2.19, Si 2.50", "guest_moves_Å": 2.7, "film's_largest_move_Å": 2.7, "lesser_sites_passed": 5}, {"top_eV": 4.45, "top_is": "the highest point of a pull or a band, as no saddle converged", "neighbours_at_the_top_Å": "H 1.76, N 1.86, C 2.35, C 2.37, H 2.47, Si 2.71", "next_site_eV": 4.44, "neighbours_there_Å": "H 1.74, N 1.82, C 2.38, H 2.42, C 2.53, Si 2.92", "guest_moves_Å": 2.5, "film's_largest_move_Å": 1.8, "lesser_sites_passed": 3}], "film's_bonds_changed_at_the_end": {"broken": {"Si–N": 1, "Si–H": 2, "N–H": 1, "C–H": 2}, "made": {"Si–N": 2, "N–H": 2, "C–H": 2}}, "lasting_change_in_the_film_eV": -5.57}}, "cell 3": {"search": "8 paths that a learned potential proposed, 473 pulls (197 of them drawing together atoms of the film that had lost a bond) and 18 bands met 325 sites and 39 converged saddles, in 27,183 force calls, of which the last 7,797 gained little or nothing.", "barrier_eV": {"r²SCAN": 3.51, "r²SCAN+rVV10": 3.53, "PBEsol": 3.06, "HSE06": 3.58, "DD-PBE0": 3.69}, "r²SCAN": {"lowest_site": {"film's_bonds_changed": {"broken": {"N–H": 1, "C–H": 1}}, "neighbours_Å": "H 1.71, H 1.73, N 1.91, H 2.04, C 2.13, N 2.34, N 2.46", "guest's_Bader_charge_e": 1.85, "cell's_moment_μB": 0, "highest_filled_level": {"over_the_film's_valence_edge_eV": 0.25, "share_on_the_guest": 0.1}, "lowest_empty_level": {"over_the_film's_valence_edge_eV": 3.0, "share_on_the_guest": 0.67}, "film's_strain_energy_eV": 9.05, "atoms_within_3.6_Å_of_the_guest_xyz": "H 0.92 -0.79 1.21; H 1.25 0.97 0.70; N 0.84 -1.33 -1.08; H -0.03 0.84 1.86; C -0.14 1.65 -1.35; N -1.22 -1.94 0.43; C -0.99 0.35 2.16; N -2.40 0.45 -0.31; H -0.57 -0.66 -2.51; Si 0.26 -2.69 -0.24; Si -1.01 -1.50 2.14; Si -2.33 1.29 1.32; Si -1.98 1.43 -1.73; Si -2.74 -1.27 -0.39; Si 1.24 1.58 -2.60; Si 2.38 -1.44 -1.80; Si -0.86 3.22 -0.59; C -1.56 2.97 1.11; H 1.45 1.16 3.03"}, "highest_top": {"distance_from_the_lowest_site_Å": 7.0, "film's_bonds_changed_since_then": {"broken": {"Si–H": 1, "C–H": 1}, "made": {"Si–H": 1, "N–H": 1, "C–H": 1}}, "neighbours_Å": "H 1.75, H 1.88, H 1.89, H 1.93, H 1.94, C 1.94, H 2.11, H 2.19", "guest's_Bader_charge_e": 1.37, "cell's_moment_μB": 0, "highest_filled_level": {"over_the_film's_valence_edge_eV": 1.63, "share_on_the_guest": 0.32}, "lowest_empty_level": {"over_the_film's_valence_edge_eV": 3.1, "share_on_the_guest": 0.58}, "film's_strain_energy_eV": 4.99, "atoms_within_3.6_Å_of_the_guest_xyz": "H -1.31 -0.70 0.92; H -1.20 0.78 -1.22; H 1.27 0.94 -1.05; H -1.03 -1.53 -0.59; H 0.91 -0.87 1.47; C -0.10 1.25 -1.49; H 1.23 1.64 0.48; H 0.61 -2.10 -0.01; C -0.10 -2.12 -0.86; Si -1.33 1.03 1.69; H -0.25 2.29 -1.20; Si 0.57 -1.82 -2.59; Si 0.44 -1.31 2.91; Si 1.21 2.74 1.50; Si 0.40 1.01 -3.23; N 1.42 -0.43 -3.10; C -0.78 0.09 3.37; H 3.44 -0.55 -0.65"}, "hops": [{"top_eV": 2.32, "neighbours_at_the_top_Å": "H 1.80, H 1.84, N 1.95, H 2.05, C 2.12, N 2.28, N 2.38", "next_site_eV": 0.1, "neighbours_there_Å": "H 1.70, H 1.73, N 1.92, H 1.97, C 2.01, N 2.89, N 2.90", "guest_moves_Å": 0.5, "film's_largest_move_Å": 1.8}, {"top_eV": 3.44, "top_is": "the highest point of a pull or a band, as no saddle converged", "neighbours_at_the_top_Å": "H 1.83, N 1.96, N 2.06, H 2.07, N 2.39, Si 2.41, Si 2.43", "next_site_eV": 1.96, "neighbours_there_Å": "N 1.90, H 1.98, N 1.98, H 2.19, H 2.40, Si 2.42, Si 2.51", "guest_moves_Å": 4.4, "film's_largest_move_Å": 2.3, "lesser_sites_passed": 5}, {"top_eV": 3.1, "top_is": "the highest point of a pull or a band, as no saddle converged", "neighbours_at_the_top_Å": "H 1.84, N 1.89, H 2.23, N 2.35, Si 2.43, Si 2.98", "next_site_eV": 0.96, "neighbours_there_Å": "H 1.74, H 1.76, H 1.89, H 1.95, H 2.04, C 2.11, H 2.28, N 2.91", "guest_moves_Å": 3.1, "film's_largest_move_Å": 1.8, "lesser_sites_passed": 3}, {"top_eV": 3.51, "neighbours_at_the_top_Å": "H 1.75, H 1.88, H 1.89, H 1.93, H 1.94, C 1.94, H 2.11, H 2.19", "next_site_eV": 1.64, "neighbours_there_Å": "H 1.72, H 1.72, H 1.99, H 2.06, H 2.07, H 2.12, H 2.37, Si 2.66, N 2.88", "guest_moves_Å": 0.3, "film's_largest_move_Å": 3.2}, {"top_eV": 3.21, "neighbours_at_the_top_Å": "H 1.71, H 1.72, H 1.77, H 1.79, H 2.17, Si 2.49", "next_site_eV": 1.26, "neighbours_there_Å": "H 1.72, H 1.73, H 1.80, H 2.00, C 2.11, H 2.15, H 2.17, H 2.38, N 2.89", "guest_moves_Å": 0.1, "film's_largest_move_Å": 2.0, "lesser_sites_passed": 5}, {"top_eV": 2.46, "neighbours_at_the_top_Å": "H 1.68, C 2.08, H 2.08, H 2.15, N 2.24", "next_site_eV": 1.92, "neighbours_there_Å": "H 1.73, H 1.74, N 2.21, N 2.42, Si 2.66, Si 2.69", "guest_moves_Å": 5.4, "film's_largest_move_Å": 2.6, "lesser_sites_passed": 6}], "film's_bonds_changed_at_the_end": {"broken": {"Si–H": 4}, "made": {"Si–H": 2, "N–H": 1, "C–H": 1}}, "lasting_change_in_the_film_eV": 0.0}}, "cell 4": {"search": "6 paths that a learned potential proposed, 274 pulls (31 of them drawing together atoms of the film that had lost a bond) and 9 bands met 186 sites and 51 converged saddles, in 17,654 force calls, of which the last 3,967 gained little or nothing.", "barrier_eV": {"r²SCAN": 2.78, "r²SCAN+rVV10": 2.82, "PBEsol": 3.02, "HSE06": 2.91, "DD-PBE0": 3.0}, "r²SCAN": {"lowest_site": {"film's_bonds_changed": {"broken": {"N–H": 1}, "made": {"Si–H": 1}}, "neighbours_Å": "H 1.85, H 1.98, H 1.99, N 2.18, N 2.19, H 2.34, N 2.37", "guest's_Bader_charge_e": 1.46, "cell's_moment_μB": 2.0, "guest's_Hirshfeld_moment_μB": 1.46, "highest_filled_level": {"over_the_film's_valence_edge_eV": 2.14, "share_on_the_guest": 0.63}, "lowest_empty_level": {"over_the_film's_valence_edge_eV": 3.4, "share_on_the_guest": 0.6}, "film's_strain_energy_eV": 4.92, "atoms_within_3.6_Å_of_the_guest_xyz": "H -0.28 0.09 -1.83; H 0.63 1.63 0.93; H -1.43 1.36 -0.29; N 1.44 -1.63 -0.09; N -1.85 -1.07 -0.48; H 1.60 1.25 -1.17; N -0.62 -1.30 1.89; Si -2.60 0.43 0.14; Si -1.12 -1.24 -2.31; Si -1.55 -2.33 0.73; Si 2.01 -1.26 -1.65; Si 1.31 1.25 2.28; C 2.30 0.59 -1.71; H 2.77 -0.37 1.13; Si 1.09 -1.68 2.41; C 2.34 -0.25 2.12; Si -1.43 -0.14 3.03; C 0.68 -2.07 -2.66; Si 1.22 -3.26 0.30; C -2.84 0.80 2.04"}, "highest_top": {"distance_from_the_lowest_site_Å": 2.5, "film's_bonds_changed_since_then": {"broken": {"Si–C": 1}}, "neighbours_Å": "H 1.76, C 2.00, H 2.28, Si 2.46, N 2.53", "guest's_Bader_charge_e": 1.44, "cell's_moment_μB": 2.0, "guest's_Hirshfeld_moment_μB": 1.38, "highest_filled_level": {"over_the_film's_valence_edge_eV": 1.18, "share_on_the_guest": 0.74}, "lowest_empty_level": {"over_the_film's_valence_edge_eV": 2.5, "share_on_the_guest": 0.71}, "film's_strain_energy_eV": 5.79, "atoms_within_3.6_Å_of_the_guest_xyz": "H -1.51 0.67 0.59; C 0.48 -1.91 -0.31; H 1.67 1.35 0.74; C 2.34 0.55 0.36; Si 1.96 -1.31 0.70; N -0.33 -0.06 -2.51; Si -2.48 -0.68 0.22; Si 0.29 -1.70 -2.08; N 1.15 -1.36 2.14; H 2.64 0.79 -0.66; C -3.15 0.31 -1.28; H 3.23 0.69 0.99; Si -2.09 0.31 -2.88"}, "hops": [{"top_eV": 2.78, "neighbours_at_the_top_Å": "H 1.76, C 2.00, H 2.28, Si 2.46, N 2.53", "next_site_eV": 2.09, "neighbours_there_Å": "H 1.76, N 2.16, H 2.24, H 2.28, C 2.37, C 2.47", "guest_moves_Å": 3.2, "film's_largest_move_Å": 1.8, "lesser_sites_passed": 3}, {"top_eV": 2.62, "neighbours_at_the_top_Å": "H 1.81, H 2.15, N 2.16, N 2.82", "next_site_eV": 1.45, "neighbours_there_Å": "H 1.74, N 2.24, N 2.25, N 2.47", "guest_moves_Å": 2.3, "film's_largest_move_Å": 3.4}, {"top_eV": 1.65, "neighbours_at_the_top_Å": "H 1.74, N 2.24, H 2.31, N 2.32, H 2.50", "next_site_eV": 1.4, "neighbours_there_Å": "H 1.77, N 2.25, N 2.28, N 2.47", "guest_moves_Å": 0.1, "film's_largest_move_Å": 2.3, "lesser_sites_passed": 1}, {"top_eV": 2.35, "neighbours_at_the_top_Å": "H 1.74, H 2.17, H 2.24, N 2.24, H 2.41", "next_site_eV": 1.37, "neighbours_there_Å": "H 1.79, H 1.99, H 2.17, N 2.21, N 2.39, N 2.52", "guest_moves_Å": 2.8, "film's_largest_move_Å": 3.3}, {"top_eV": 2.5, "neighbours_at_the_top_Å": "H 1.80, H 1.94, H 2.16, N 2.22, N 2.85", "next_site_eV": 2.23, "neighbours_there_Å": "H 1.79, H 2.03, H 2.15, N 2.23, N 2.35", "guest_moves_Å": 2.6, "film's_largest_move_Å": 1.7}, {"top_eV": 2.62, "top_is": "the highest point of a pull or a band, as no saddle converged", "neighbours_at_the_top_Å": "H 1.76, N 2.15, H 2.18, H 2.19, N 2.71", "next_site_eV": 2.34, "neighbours_there_Å": "H 1.77, H 2.06, N 2.39, C 2.45, H 2.49", "guest_moves_Å": 3.5, "film's_largest_move_Å": 3.8, "lesser_sites_passed": 2}], "film's_bonds_changed_at_the_end": {"broken": {"Si–H": 1}}, "lasting_change_in_the_film_eV": -1.6}}}, "doubts": ["Some of these results are doubtful; see the notes after them."], "notes_on_the_results": {"doubts": ["At the highest top in cell 1, the state in DD-PBE0 has a moment of about 2 μB, but the structure was found with 0.", "In cell 1 the guest leaves the film damaged, so a lower way probably exists, which may be a collective one.", "In the single step over the highest top in cell 1, one of the film's atoms moves 1.9 Å, and the guest only 0.0 Å. That may be what frees the guest, or a lower chain may avoid it.", "In the single step over the highest top in cell 2, one of the film's atoms moves 1.8 Å, and the guest only 0.2 Å. That may be what frees the guest, or a lower chain may avoid it.", "In cell 3 the guest leaves the film damaged, so a lower way probably exists, which may be a collective one.", "In the single step over the highest top in cell 3, one of the film's atoms moves 3.2 Å, and the guest only 0.3 Å. That may be what frees the guest, or a lower chain may avoid it."]}, "run_times": ["further relaxations at one charge, in r²SCAN at the searches' cutoff, in our DFT code, 4 runs (141 atoms): 153 to 190 s each on one H100.", "a stretch of the search for hops, in r²SCAN at the searches' cutoff, in our DFT code, 10 runs (141 atoms): 374 to 3,117 s each on one H100.", "searches for saddles and their ends with a learned potential, and not DFT, 8 runs (141 atoms): 435 to 880 s each on one shared H100.", "saddles from proposed paths, in r²SCAN at the searches' cutoff, in our DFT code, 4 runs (141 atoms): 239 to 574 s each on one H100.", "single points in r²SCAN, with the search for lower states, in our DFT code, 16 runs (140 to 141 atoms): 35 to 1,357 s each on 8 vCPUs (AMD EPYC 9755, Intel Xeon Platinum 8488C).", "single points in r²SCAN, then r²SCAN+rVV10, then PBEsol, with the search for lower states, in our DFT code, 10 runs (141 atoms): 133 to 691 s each on 8 vCPUs (AMD EPYC 9755).", "single points in HSE06, then DD-PBE0, with the search for lower states, in our DFT code, 10 runs (141 atoms): 27 to 49 s each on one H100.", "relaxations of the film with the guest taken out, in r²SCAN at the searches' cutoff, in our DFT code, 4 runs (140 atoms): 286 to 516 s each on 4 vCPUs (AMD EPYC 9755).", "bands that could complete a lower chain, in r²SCAN at the searches' cutoff, in our DFT code, 2 runs (141 atoms): 99 to 109 s each on one H100."]}